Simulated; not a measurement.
{"formula": "SrEuAg2S2F2", "space_group": "P4mm", "property": "optical response and colour of a metal", "method": {"name": "r²SCAN", "program": "dft", "known_error": "In our tests on 21 metals, its reflectance near 633 nm missed the measured one by 4 percentage points in the median, but by 19 to 28 in copper, TiN and AuAl₂, and in an earlier test by 38 in VN."}, "notes": ["The spectrum is that of independent particles, without local fields or spin–orbit coupling. The free electrons' damping isn't calculated, but taken as 0.1 eV. The transitions between bands are smeared by 0.1 eV, and their lifetimes, which would smooth peaks and dips, are left out.", "A reflectance is a flat surface's at normal incidence, and the colour is that of its mirror reflection in daylight. They and ε are means over polarisations. The film is free-standing and has that mean ε, and the sunlight is AM1.5G. The sphere is far smaller than the wavelength, and a value for a range is a mean over photon energy.", "r²SCAN puts the filled d bands of Ag too high, so any transitions from them begin too low, in a true metal by some tenths of an eV. These are the figures of the magnetic order that is given, and can change much with that order. The plasma energy and colour can be far off if the moments are false. r²SCAN misplaces the f levels of Eu, so the transitions from or to them are unreliable.", "The remaining notes are on the crystal's structure and ground state.", "r²SCAN can make the volume of a compound of divalent Eu 5% too small.", "r²SCAN can choose the wrong magnetic order in a metal."], "caution": "Some of these results are doubtful; see the notes after them.", "values": {"unscreened_plasma_energy_of_free_electrons_eV": null, "polarisation_of_plasmon_and_onset": "none, as they are those of the mean ε", "lowest_plasmon_eV": null, "interband_onset_eV": null, "reflectance_percent": {"450 nm": 19, "550 nm": 18, "633 nm": 17, "650 nm": 17}, "permittivity_at_633_nm": {"ε1": 5.6, "ε2": 0.66}, "interband_ε2": {"0.5 eV": 1.6, "0.75 eV": 1.0, "1 eV": 1.5, "1.25 eV": 1.1, "1.5 eV": 0.63, "2 eV": 0.62, "3 eV": 1.1, "5 eV": 4.5}, "colour_CIELAB": {"L*": 49, "a*": -1, "b*": -2, "C*": 3}, "sunlight_absorbed_by_an_opaque_piece_percent": 83, "daylight_through_a_10_nm_film_percent": 86, "width_of_hyperbolic_range_eV": 0.0, "absorption_of_a_small_sphere_in_water_um2_per_um3": {"400 to 700 nm": 2.5, "700 to 1350 nm": 1.8}, "mean_interband_ε2_from_800_to_2500_nm": 1.1}, "structure": {"cell": {"a": 4.041, "c": 9.114}, "sites": [["Ag", "2c", 0.5, 0, 0], ["Sr", "1a", 0, 0, 0.3468], ["Eu", "1b", 0.5, 0.5, 0.6622], ["S", "1a", 0, 0, 0.8026], ["S", "1b", 0.5, 0.5, 0.1966], ["F", "2c", 0.5, 0, 0.5049]], "relaxed_in": "r²SCAN", "starting_structure": "a calculated one from the Open Quantum Materials Database"}, "ground_state": {"method": "r²SCAN", "program": "dft", "energy_above_hull_meV_per_atom": 31, "magnetic_order": "ferromagnetic", "kind_of_order_is_decided_in_this_method": false}, "notes_on_the_results": {"notes": ["In this method it is a semimetal, whose few free carriers depend on how the Fermi level is smeared. Their plasma energy comes out about 0.8 eV (0.9 across c and 0.6 along c), which is too rough to count as a value, and the plasmon gets none either.", "Up to 8 eV, the mean ε₂ of the transitions between bands has local peaks of 1.6 at 1.1 eV, 6.9 at 5.5 eV, 7.1 at 6.0 eV and 7.2 at 7.2 eV. It is already over 1 at 0.3 eV, the lowest energy that is looked at, so no onset is given. But it falls under 1 higher up. Counting only energies below 5 eV, it stays there longest from 1.30 eV, and that stretch ends at 2.62 eV.", "Between 0.5 and 5 eV, a small sphere of it in water absorbs with its most prominent peak at 4.96 eV, where its cross-section for each volume is 33 μm² per μm³ and ε is 0.63 + 4.0i for the polarisation that absorbs most. The sphere's plasmon needs ε₁ near −3.5 and a small ε₂.", "From 7.21 eV to 7.33 eV, ε₁ is negative for one polarisation and positive for another, and that is the widest of several such stretches. But to count as hyperbolic it has to be larger in size than ε₂ in both, and no such range is 0.05 eV wide. Within that stretch it comes nearest at 7.31 eV, where ε is −0.43 + 5.9i across c and 0.72 + 9.8i along c.", "The remaining notes are on the crystal's structure and ground state.", "The magnetic order is undecided, since the lowest states are too close to rank with confidence.", "r²SCAN puts europium's filled 4f states too high, which often closes a gap, and then makes its magnetic order unreliable. In that functional the crystal's electrons nearly fill whole bands, so the real one may well be a semiconductor."]}, "run_times": {"this_property": ["r²SCAN single point with independent-particle optics (8 atoms, 576 k-points, 111 bands, k·p interpolation between the k-points, spin-polarised): 1.8 min on 4 vCPUs (AMD EPYC)."]}}